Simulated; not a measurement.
{"formula": "ScF3", "space_group": "Pm-3m", "property": "the electronic and static permittivities, Born charges and optical vibrations at Γ", "method": {"name": "the dielectric response, starting from the crystal as relaxed in r²SCAN+rVV10", "program": "our DFT code", "run_in": "r²SCAN+rVV10", "as_run": ["Our DFT code calculated the response to a field by perturbation theory in r²SCAN, and the vibrations at Γ from displacements in r²SCAN+rVV10, for the relaxed crystal."], "by_quantity": ["birefringence: r²SCAN, of the electrons alone, at long wavelengths; in size", "electronic permittivity: r²SCAN", "refractive index: r²SCAN, of the electrons alone, at long wavelengths"], "in_general": "Perturbation theory gives the electronic permittivity and, except in most magnets, the Born charges. Where it can't take the ground state's functional, another stands in. Harmonic vibrations give the ions' part. Against measurements, r²SCAN's electronic permittivity was typically 5% off (HSE06's 2%), at worst 31% high or 66% low, and the top frequency 3%. Across 120 crystals, r²SCAN's static permittivity was typically 4% off below 20, and 21% above. Our DFT code gives the electrons' response and force constants. A repeat uses VASP. Our own scripts take slopes where runs give only forces or Berry phases, impose symmetry and sum rules, find the modes, and apply Gonze and Lee's formulas."}, "notes": ["Our DFT code calculated the response to a field by perturbation theory in r²SCAN, and the vibrations at Γ from displacements in r²SCAN+rVV10, for the relaxed crystal."], "values": {"electronic_permittivity": "2.12 (in r²SCAN)", "static_permittivity": 7.4, "refractive_index": "1.457 (in r²SCAN)", "birefringence": "0 (in r²SCAN)", "lowest_optical_vibration_at_Γ_in_cm⁻¹": 131, "highest_vibration_at_Γ_without_the_longitudinal_shift_in_cm⁻¹": 478, "highest_vibration_at_Γ_with_the_longitudinal_shift_in_cm⁻¹": 681}, "structure": {"cell": {"a": 4.022}, "sites": [["Sc", "1a", 0, 0, 0], ["F", "3d", 0.5, 0, 0]], "relaxed_in": "r²SCAN+rVV10", "starting_structure": "a measured one from the Crystallography Open Database"}, "notes_on_the_results": {"notes": ["Electronic permittivity ε∞, with the ions held: 2.12. Well below the gap and above the vibrations, the mean gives a refractive index of 1.457.", "Born charges in e, as means over directions: Sc +3.90, F −1.30 (principal values −2.59, −0.66 and −0.66).", "Static permittivity, with the ions free and the cell held: 7.38. Of the 5.25 that the ions add to the mean, 3.39 comes from the vibration at 196 cm⁻¹ (kinetic energy 64% F and 36% Sc) and 1.87 from that at 478 cm⁻¹ (81% F and 19% Sc). The polar vibrations' mean frequency, weighted by what each adds and taken over inverse squares, is 233 cm⁻¹.", "Optical vibrations at Γ, without the longitudinal shift, in cm⁻¹: 131 (×3), 196* (×3), 478* (×3). Those marked * are infrared-active. The lowest one's kinetic energy is 100% F, and the highest one's 81% F and 19% Sc. With the field that a long polar wave brings, the highest frequency in any direction is 681 cm⁻¹, and that vibration's kinetic energy is 64% F and 36% Sc."]}, "run_times": {"this_calculation": ["Our DFT code, r²SCAN+rVV10 finite-difference Γ-point phonons with their ground state (4 atoms, 128 k-points): 58 s on 4 vCPUs (Intel Xeon).", "Our DFT code, r²SCAN DFPT permittivity and Born charges with their ground state (4 atoms, 128 k-points): 6 s on 4 vCPUs (Intel Xeon).", "Together these used 4.3 vCPU-minutes."]}}